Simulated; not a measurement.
{"formula": "Ca2Ag3Au2", "space_group": "C2/m", "property": "Bader charges", "method": {"name": "r²SCAN, with Bader's analysis of the density", "program": "our DFT code", "known_error": "In our tests on over 100 crystals, our DFT code's and VASP's mean charges of an element differed by 0.01 e in the median, and by about 0.3 e at most, in perchlorates, where our DFT code's match a calculation with all the electrons."}, "notes": ["A Bader charge is not an oxidation state: in a salt it's usually smaller, and in an alloy it also counts how the atoms share the space.", "Our own script averages the atoms' charges, and gives any maximum of the density on a bond between two like atoms of a non-metal or metalloid to those atoms.", "Electrons between the atoms, as in an electride, count as an atom's unless the density has a maximum there.", "The values leave out spin–orbit coupling."], "structure": {"cell": {"a": 10.273, "b": 4.106, "c": 7.267, "beta": 95.61}, "sites": [["Ca", "4i", 0.3816, 0, 0.6745], ["Ag", "2a", 0, 0, 0], ["Ag", "4i", 0.3096, 0, 0.1088], ["Au", "4i", 0.0953, 0, 0.6486]], "relaxed_in": "r²SCAN", "starting_structure": "a calculated one from the Alexandria database"}, "values": {"mean_charges_e": {"Ca": 1.42, "Ag": -0.26, "Au": -1.03}, "mean_basin_volumes_Å3": {"Ca": 14.0, "Ag": 22.3, "Au": 28.8}}, "ground_state": {"method": "r²SCAN", "program": "our DFT code", "energy_above_hull_meV_per_atom": 43, "magnetic_order": "none"}, "notes_on_the_results": {"notes": ["The remaining notes are on the crystal's structure and ground state.", "Another structure of this formula, one from Alexandria in space group C2/m too but with its atoms arranged differently, lies 21 meV per atom below the crystal."]}, "run_times": {"this_property": ["Our DFT code, r²SCAN single point with Bader charges (7 atoms, 576 k-points): 52 s on 4 vCPUs (Intel Xeon)."]}}